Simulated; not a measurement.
{"formula": "BaRhO3", "space_group": "P6_3/mmc", "property": "thermal expansion", "method": {"name": "harmonic phonons by finite displacements in r²SCAN", "program": "Our DFT code for the forces and phonopy 4.13 for the interpolation, with our own scripts for the force constants and sums", "known_error": "In our tests of r²SCAN, 11 of 136 crystals with a measured structure had an imaginary mode, and in 7 crystals whose lowest mode was at 20i to 73i cm⁻¹, VASP's lay within 9 cm⁻¹ of it."}, "notes": ["The electrons are smeared by 0.15 eV, which weakens any anomaly that comes from the Fermi surface.", "The k-points can move a metal's low modes far: in our tests a denser mesh raised one by half in one metal, and made a large imaginary one real in another.", "The spectrum is that of this magnetic state, and weak moments that the real metal lacks could hide an instability.", "The remaining notes are on the crystal's structure and ground state.", "A real form can lie above another if it is made at high pressure or temperature. DFT can also misrank two forms, as r²SCAN puts rutile above anatase, and hcp Co above bcc.", "Without a U, r²SCAN can turn an insulating oxide or halide with moments into a metal.", "r²SCAN can give a metal moments that are too large, or that the real one lacks, and can choose the wrong order."], "caution": "Some of these results are doubtful; see the notes after them.", "values": {"mean_linear_expansion_at_300_K_1e-6_per_K": null}, "structure": {"cell": {"a": 5.747, "c": 9.636}, "sites": [["Ba", "2a", 0, 0, 0], ["Ba", "2c", "1/3", "2/3", 0.25], ["Rh", "4f", "1/3", "2/3", 0.6138], ["O", "6g", 0.5, 0, 0], ["O", "6h", 0.8177, 0.6354, 0.25]], "relaxed_in": "r²SCAN", "starting_structure": "a measured one from the Crystallography Open Database"}, "ground_state": {"method": "r²SCAN", "program": "our DFT code", "energy_above_hull_meV_per_atom": 15, "magnetic_order": "ferromagnetic"}, "notes_on_the_results": {"notes": ["No expansion was calculated, since the quasi-harmonic approximation needs every phonon to be real.", "The imaginary modes weren't calculated again with more k-points, although too few can make one where the bands are steep.", "There are imaginary modes at 2 of the 4 wavevectors that were calculated. The lowest calculated mode is 83i cm⁻¹ at Γ. It has 100% of its kinetic energy on O, and moves the atoms mostly perpendicular to c. O moves furthest. So in r²SCAN the crystal would distort at 0 K, but that functional can invent such a mode in a magnetic metal. In our test it gave a stable ferromagnet (hcp Co) a mode of about 250i cm⁻¹ in two codes, where PBEsol has a real one at 266 cm⁻¹.", "The remaining notes are on the crystal's structure and ground state.", "The crystal lies 15 meV per atom above another structure of this formula, one from our own calculations in space group Pnma.", "The Rh ions lie on a symmetry axis and, by a rough count from the net moment, may have their d level partly filled. Uniform strains that split it led to no clearly lower state, but no run started from a Jahn–Teller distortion that alternates from ion to ion. So r²SCAN could have missed a gap that needs such a distortion, or an order of the orbitals or charges.", "The ground state leaves out spin–orbit coupling, which is strong on Rh, and can change or remove the moments, and with them the order and any gap."]}, "run_times": {"this_property": ["Our DFT code, r²SCAN single point, 36 runs (spin-polarised): from 13 s (20 atoms, 192 k-points) to 4.2 min (40 atoms, 96 k-points) on 16 vCPUs, summing to 63 min.", "phonopy, phonon spectrum and thermal properties from given force constants (20 atoms): 3 s on 4 vCPUs (Intel Xeon).", "phonopy, phonon density of states from given force constants (20 atoms): 2 s on 4 vCPUs (Intel Xeon).", "Together these used 17 vCPU-hours."]}}